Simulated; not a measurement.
{"material": "amorphous Ti₅₄Ba₂₄Nb₂₂ oxide", "family": "optical oxide films and glasses", "design": {"base": "Ti", "second": "Nb", "second_percent": 22, "third": "Ba", "third_percent": 24, "fourth": null, "fourth_percent": 0}, "nominal_atomic_percent": {"Ba": 8.36, "Nb": 7.67, "O": 65.16, "Ti": 18.82}, "method": "One cell of this glass, which learned potentials quenched from the melt and DFT then relaxed. One cell's values scatter about the glass's. Springs kept the hot anions from pairing. So fast a quench leaves more disorder than a real glass has, and the composition may really crystallise or unmix. VASP then calculated the cells in r²SCAN+rVV10 at one k-point, without spin. A cell counts as relaxed if no force is over 0.15 eV/Å. A learned potential proposes how the ions follow a strain or a field, and directions in which it slides are pinned. That can leave one cell's modulus a fifth too high. The moduli are Voigt's averages, an upper bound. Neighbours are counted within 1.32 times the cation's usual distance to its three nearest anions, and their means are over the cations. The mean bond length averages each kind of bond's median. The formation energy is from the elements' crystals and molecules, whose runs had their own cutoff and k-meshes, with no correction. The electrons' responses are plain r²SCAN's. The spectrum is of independent electrons on a finer mesh, with the empty bands raised by HSE06's shift. Tauc's line is fitted where α is 30,000 to 200,000 per cm, and no gap is given where it ends well below the cells' lowest transitions. The index is at 633 nm, from ε∞ in a finite field, with that spectrum's dispersion.", "check_against_measurements": {"summary": "Against measurements on dense films and bulk glasses of oxides and oxynitrides, this method's mean error, and its root-mean-square error in a change, were: density 1% low and 5% (45 cases); Young's modulus 18% low and 21% (29 cases); index 1% high and 3% (34 cases); dielectric constant κ 3% low and 37% (76 cases); Tauc gap 13% low and 23% (31 cases, and 1 with no value). Over amorphous materials of all sorts, they were 1% high and 2% for 50 bond lengths, and 1% high and 13% for 53 coordination numbers. No formation energy or thermal conductivity was compared.", "properties": {"density": {"bar": "met", "least_change_taken_as_resolved": "12%"}, "Young's modulus": {"bar": "missed, with an error in a change of 21% (23% among films), against a bar of 11% and 64% for predicting no change", "least_change_taken_as_resolved": "26%"}, "refractive index": {"bar": "missed, with an error in a change of 4.1% among films, against a bar of 3.5% and 19% for predicting no change", "least_change_taken_as_resolved": "7%"}, "dielectric constant κ": {"bar": "missed, with an error in a change of 37% (45% among films), against a bar of 15% and 90% for predicting no change", "least_change_taken_as_resolved": "57%"}, "Tauc gap": {"bar": "missed, with an error in a change of 23%, against a bar of 9% and 39% for predicting no change", "least_change_taken_as_resolved": "26%"}, "mean bond length": {"bar": "missed, with an error in a change of 2.7% among films, against a bar of 2% and 22% for predicting no change", "least_change_taken_as_resolved": "4%"}, "mean coordination number": {"bar": "missed, with an error in a change of 13% (15% among films), against a bar of 10% and 69% for predicting no change", "least_change_taken_as_resolved": "17%"}}}, "atoms_in_the_cell": {"Ba": 9, "Nb": 8, "O": 67, "Ti": 19}, "density_g_per_cm3": 4.704, "youngs_modulus_gpa": 82.945, "mean_coordination": 6.361, "mean_bond_length_angstrom": 2.244, "formation_energy_ev_per_atom": -3.258, "static_dielectric_constant": 20.856, "refractive_index": 2.172, "tauc_gap_ev": 4.275, "bulk_modulus_gpa": 70.863, "shear_modulus_gpa": 31.782, "electronic_dielectric_constant": 4.493, "hse06_gap_between_levels_at_gamma_ev": 4.25, "failures": [], "structure_from_the_learned_potential": {"cubic_cell_side_angstrom": 11.184, "positions_angstrom": {"Ba": [[7.079, 1.361, 3.652], [9.69, 5.287, 4.596], [7.949, 9.864, 0.732], [2.852, 10.283, 8.739], [10.084, 9.43, 7.726], [1.541, 2.357, 3.127], [4.317, 7.585, 0.239], [2.553, 6.712, 5.998], [6.831, 1.079, 7.617]], "Nb": [[10.691, 1.804, 6.206], [7.738, 5.761, 1.468], [3.988, 10.207, 2.506], [0.02, 8.05, 2.573], [2.959, 2.923, 7.305], [5.786, 1.227, 0.053], [11.13, 5.576, 8.393], [6.161, 9.079, 5.82]], "O": [[1.383, 7.292, 1.236], [0.52, 9.698, 9.929], [5.354, 5.645, 5.001], [4.329, 5.474, 9.737], [3.082, 2.563, 5.298], [10.5, 3.719, 8.52], [5.792, 10.943, 5.448], [4.174, 1.501, 7.388], [11.109, 9.45, 3.917], [1.203, 9.045, 6.43], [4.189, 4.437, 6.718], [6.5, 4.159, 8.273], [1.325, 2.058, 7.24], [5.548, 3.209, 10.954], [9.975, 5.956, 0.213], [3.156, 10.006, 0.955], [5.894, 7.354, 7.149], [8.327, 2.548, 9.212], [7.876, 4.862, 10.765], [5.317, 9.12, 9.486], [11.137, 3.233, 5.203], [5.611, 0.108, 1.541], [9.088, 5.713, 8.452], [0.649, 4.696, 2.126], [8.699, 4.26, 2.256], [8.358, 8.51, 9.53], [8.738, 10.55, 3.001], [1.03, 5.766, 10.198], [7.68, 5.194, 6.368], [7.508, 1.912, 1.117], [7.896, 7.367, 0.564], [1.628, 3.546, 10.927], [9.699, 7.104, 2.715], [9.789, 1.871, 2.854], [5.582, 2.513, 5.327], [10.649, 7.328, 9.276], [1.893, 4.824, 8.057], [5.362, 8.858, 2.539], [2.363, 7.92, 9.783], [8.878, 2.879, 6.566], [3.191, 5.099, 1.024], [10.302, 3.164, 0.066], [0.323, 0.174, 2.029], [3.295, 3.052, 9.254], [1.438, 0.835, 10.648], [3.929, 0.69, 3.575], [5.216, 3.681, 2.988], [9.425, 0.619, 5.305], [0.014, 6.202, 6.718], [4.598, 8.249, 5.128], [7.253, 9.571, 7.364], [3.063, 10.833, 5.996], [2.819, 4.686, 3.921], [7.212, 8.352, 4.626], [1.11, 6.869, 3.755], [6.864, 0.343, 10.126], [10.268, 0.972, 8.078], [3.902, 6.768, 2.879], [0.659, 0.567, 5.005], [9.849, 0.617, 10.882], [3.587, 2.348, 1.209], [2.631, 9.487, 3.639], [6.732, 6.604, 9.515], [4.194, 0.846, 10.253], [10.786, 9.067, 0.937], [5.871, 5.425, 0.862], [6.927, 6.351, 3.012]], "Ti": [[2.651, 4.775, 9.806], [0.822, 7.935, 10.585], [6.16, 4.831, 10.033], [10.215, 0.016, 3.557], [9.977, 2.03, 9.55], [8.444, 4.01, 7.879], [5.999, 5.509, 6.778], [2.226, 5.827, 2.637], [4.611, 4.002, 1.337], [4.513, 3.886, 4.745], [6.628, 8.32, 8.727], [1.577, 10.093, 5.074], [9.097, 2.651, 1.42], [2.774, 2.002, 10.792], [0.149, 4.702, 0.415], [0.163, 10.889, 0.266], [5.4, 7.278, 3.667], [4.174, 0.926, 5.399], [8.749, 6.733, 10.079]]}}, "structure_relaxed_by_dft": {"cubic_cell_side_angstrom": 11.182, "positions_angstrom": {"Ba": [[7.039, 1.317, 3.637], [9.707, 5.253, 4.604], [7.969, 9.898, 0.698], [2.853, 10.298, 8.746], [10.092, 9.431, 7.72], [1.54, 2.322, 3.134], [4.358, 7.611, 0.226], [2.545, 6.667, 5.968], [6.902, 1.073, 7.572]], "Nb": [[10.702, 1.805, 6.213], [7.771, 5.79, 1.476], [3.977, 10.224, 2.496], [11.18, 8.038, 2.573], [2.973, 2.93, 7.341], [5.788, 1.25, 0.045], [11.155, 5.571, 8.404], [6.151, 9.063, 5.818]], "O": [[1.396, 7.301, 1.253], [0.529, 9.679, 9.93], [5.334, 5.644, 5.001], [4.352, 5.494, 9.706], [3.09, 2.565, 5.314], [10.521, 3.715, 8.539], [5.771, 10.931, 5.472], [4.184, 1.5, 7.407], [11.097, 9.423, 3.925], [1.214, 9.012, 6.433], [4.17, 4.431, 6.707], [6.499, 4.174, 8.283], [1.336, 2.06, 7.26], [5.539, 3.234, 10.983], [9.962, 5.966, 0.219], [3.123, 10.047, 0.946], [5.907, 7.346, 7.142], [8.337, 2.57, 9.208], [7.867, 4.877, 10.815], [5.32, 9.128, 9.459], [11.18, 3.218, 5.195], [5.588, 0.121, 1.529], [9.084, 5.69, 8.49], [0.655, 4.674, 2.104], [8.716, 4.283, 2.292], [8.37, 8.52, 9.515], [8.72, 10.52, 3.005], [1.015, 5.775, 10.234], [7.681, 5.187, 6.366], [7.503, 1.918, 1.117], [7.899, 7.399, 0.57], [1.579, 3.532, 10.889], [9.681, 7.063, 2.7], [9.763, 1.859, 2.885], [5.586, 2.508, 5.331], [10.652, 7.327, 9.267], [1.893, 4.841, 8.099], [5.33, 8.862, 2.519], [2.374, 7.893, 9.784], [8.925, 2.886, 6.564], [3.168, 5.134, 0.902], [10.265, 3.138, 0.096], [0.298, 0.161, 2.028], [3.314, 3.093, 9.285], [1.417, 0.844, 10.628], [3.932, 0.697, 3.588], [5.266, 3.66, 2.98], [9.419, 0.612, 5.311], [11.18, 6.184, 6.719], [4.585, 8.233, 5.125], [7.267, 9.559, 7.346], [3.065, 10.811, 6.01], [2.853, 4.635, 3.818], [7.198, 8.377, 4.593], [1.108, 6.832, 3.734], [6.861, 0.374, 10.102], [10.251, 0.975, 8.066], [3.904, 6.738, 2.847], [0.659, 0.541, 5.023], [9.858, 0.575, 10.845], [3.551, 2.405, 1.213], [2.615, 9.488, 3.62], [6.744, 6.614, 9.53], [4.183, 0.877, 10.256], [10.773, 9.039, 0.935], [5.861, 5.449, 0.872], [6.907, 6.354, 3.01]], "Ti": [[2.667, 4.812, 9.881], [0.831, 7.916, 10.595], [6.149, 4.852, 10.043], [10.185, 0.002, 3.579], [9.982, 2.025, 9.554], [8.441, 4.018, 7.875], [5.992, 5.5, 6.767], [2.218, 5.83, 2.585], [4.608, 4.047, 1.356], [4.513, 3.87, 4.724], [6.644, 8.321, 8.715], [1.584, 10.072, 5.081], [9.074, 2.674, 1.467], [2.763, 2.012, 10.796], [0.128, 4.671, 0.405], [0.175, 10.875, 0.265], [5.392, 7.281, 3.649], [4.168, 0.926, 5.425], [8.76, 6.744, 10.083]]}}, "run_times": ["melt and quench on the learned potential PET-MAD-S 1.6 (with VASP's single points, to correct its pressure), 6 runs (99 to 103 atoms): 7,675 to 8,806 s each on 4 vCPUs (AMD EPYC).", "r²SCAN+rVV10 relaxation in VASP, 6 runs (99 to 103 atoms): 1,124 to 5,695 s each on 16 vCPUs (AMD EPYC, Intel Xeon).", "r²SCAN response to a field in VASP, 4 runs (101 to 103 atoms): 1,573 to 2,948 s each on 16 vCPUs (AMD EPYC, Intel Xeon).", "r²SCAN+rVV10 force constants in VASP, 4 runs (101 to 103 atoms): 1,038 to 1,756 s each on 16 vCPUs (AMD EPYC, Intel Xeon).", "r²SCAN+rVV10 elastic constants in VASP, 6 runs (99 to 103 atoms): 1,138 to 4,080 s each on 16 vCPUs (AMD EPYC, Intel Xeon).", "HSE06 levels in VASP, 4 runs (101 to 103 atoms): 386 to 658 s each on 16 vCPUs (AMD EPYC, Intel Xeon).", "r²SCAN optical spectrum in VASP, 4 runs (101 to 103 atoms): 918 to 1,834 s each on 16 vCPUs (AMD EPYC, Intel Xeon)."]}